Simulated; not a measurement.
{"material": "amorphous Sc₂O₃ on monolayer WSe₂", "family": "amorphous insulators on monolayer channels", "design": {"channel": "WSe2", "host": "Sc", "guest": null, "share": 0.3, "nitrogen": 0}, "what": "one periodic stack of amorphous Sc₂O₃ and monolayer WSe₂, with two interfaces", "formula": "Sc50W12H8O79Se24", "method": "A stack is periodic, with one perfect trigonal prismatic sheet of 12 formula units between the two faces of a film of the insulator. The film was melted and quenched alone by the learned potential PET-MAD, with every mass set to 25 u, and four hydrogens on each face, which extra anions balance (two H₂O in an oxide). Restraints kept it within 21 Å, the anions apart, and each hydrogen on an anion near its face. That potential, with D3's dispersion, laid the sheet on the film and set the stack's height. Then r²SCAN+rVV10 relaxed its atoms for up to about eight steps at Γ, and r²SCAN at one other k-point lined up the sheet and the film's middle by the potentials at their atoms. The insulator's edges are medians over 6 cells of the glass alone, which PET-MAD quenched and r²SCAN relaxed. They are from PBE0 with 1/ε∞ of exact exchange, in one snapshot of PET-MAD's zero-point and 300 K vibrations. The sheet is cut from the 2H crystal, as r²SCAN+rVV10 relaxes that. Its edges are the free sheet's in HSE06, each moved as spin–orbit coupling moves r²SCAN's. The code is our DFT code, but for the crystal, the spin–orbit shifts and the glass's ε∞, which are VASP's.", "check_against_measurements": {"summary": "This method failed its check, against 20 barriers for holes by photoemission on MoS₂ and WS₂ of one or more layers. A change of insulator was 1.31 eV off (root mean square), where 0.5 was allowed and predicting no change gives 1.28. The values were 1.0 eV off, and the worst, one each of TiO₂ and ZnO, 2.5 eV. Three changes of channel on silica were 0.95 eV off, against 0.57. Six conduction edges by internal photoemission were from 0.4 eV too low to 1.4 eV too high. These figures are from before hydrogen was tethered to the anions in the melt. The channel's gap, which the barrier for electrons subtracts, is unchecked, as are the density, the permittivity and the bonds.", "properties": {}}, "caveats": ["The barriers rest on the dipoles of the film's faces, which the potential and the assumed amount of hydrogen set, and the standard errors leave that out. The potential feels no long-range field, and nothing keeps a film unpolarised. So a stack's barriers are for the film's middle, between faces whose own can differ by 2 eV. An insulator that is grown on a sheet may meet it quite differently, and its screening of the sheet's gap isn't included.", "A stack has a gap if r²SCAN gives it over 0.3 eV at its one k-point. The others are averaged in, and the mean is unsound if they are the majority.", "By our own rule, a cell is partly crystallised if its cations' strongest Bragg peak is over half a perfect crystal's. Glassy ones have 0.15 to 0.4 of it, and some lie between.", "The hybrid's gaps of these glasses can miss those of real films by about 2 eV either way. Silica's is 9.9 eV against a measured 8.9 (Afanas'ev and Stesmans, 2000).", "The quick quench leaves defects in some films, such as molecules of water, or silicon with under four anions."], "this_stack": {"electron_barrier_ev": 2.186, "hole_barrier_ev": 1.828, "r2scan_gap_at_one_k_point_ev": 2.278}, "mean_of_all_stacks": {"electron_barrier_ev": 1.898, "hole_barrier_ev": 2.117, "percent_with_a_gap": 100.0}, "partly_crystallised": false, "strongest_bragg_peak_of_the_cations": 0.318, "closest_pair_across_without_hydrogen": {"atoms": "Se–O", "angstrom": 3.17}, "hydrogens_on_no_anion": 0, "quench_ps": 15.0, "structure_from_learned_potential": {"lattice_angstrom": [[11.424, 0.0, 0.0], [-5.712, 9.894, 0.0], [0.0, 0.0, 24.131]], "sites_fractional": [["W", 0.1678, 0.6552, 0.0709], ["Se", 0.8358, 0.3228, 0.0048], ["Se", 0.8361, 0.3237, 0.141], ["W", 0.3354, 0.9906, 0.0716], ["Se", 0.0011, 0.6556, 0.0024], ["Se", 0.003, 0.6569, 0.1398], ["W", 0.1685, 0.1575, 0.0714], ["Se", 0.8355, 0.8235, 0.0021], ["Se", 0.8366, 0.8238, 0.1396], ["W", 0.3347, 0.4902, 0.0716], ["Se", 0.0024, 0.1572, 0.0026], ["Se", 0.0018, 0.1559, 0.1406], ["W", 0.5039, 0.8249, 0.0714], ["Se", 0.1685, 0.4893, 0.0022], ["Se", 0.169, 0.4908, 0.1407], ["W", 0.5023, 0.3245, 0.072], ["Se", 0.1695, 0.9905, 0.0024], ["Se", 0.1668, 0.9896, 0.1395], ["W", 0.6694, 0.6571, 0.0712], ["Se", 0.3357, 0.3244, 0.0031], ["Se", 0.335, 0.3238, 0.1408], ["W", 0.8351, 0.9904, 0.0714], ["Se", 0.5022, 0.6571, 0.0027], ["Se", 0.5027, 0.6576, 0.1395], ["W", 0.6687, 0.1556, 0.0726], ["Se", 0.3357, 0.8233, 0.003], ["Se", 0.3351, 0.8224, 0.1395], ["W", 0.8356, 0.4907, 0.0721], ["Se", 0.5033, 0.1572, 0.0036], ["Se", 0.5017, 0.1573, 0.1406], ["W", 0.0019, 0.8227, 0.071], ["Se", 0.6689, 0.4896, 0.0027], ["Se", 0.6693, 0.4916, 0.1408], ["W", 0.0035, 0.3233, 0.0721], ["Se", 0.6691, 0.9912, 0.0025], ["Se", 0.6693, 0.9895, 0.1411], ["O", 0.0614, 0.1225, 0.7248], ["Sc", 0.1202, 0.8198, 0.2871], ["Sc", 0.689, 0.6026, 0.4078], ["Sc", 0.2274, 0.6066, 0.63], ["O", 0.233, 0.4606, 0.3728], ["Sc", 0.3309, 0.3773, 0.3304], ["O", 0.4294, 0.2498, 0.7788], ["O", 0.0404, 0.6733, 0.7653], ["O", 0.4913, 0.5351, 0.3822], ["O", 0.6693, 0.9923, 0.5896], ["Sc", 0.6708, 0.3537, 0.3478], ["O", 0.798, 0.6045, 0.8281], ["O", 0.5029, 0.3083, 0.5695], ["Sc", 0.1686, 0.811, 0.8291], ["O", 0.5241, 0.1667, 0.6564], ["Sc", 0.5392, 0.8092, 0.6401], ["O", 0.5108, 0.1381, 0.4647], ["O", 0.1501, 0.2368, 0.8317], ["Sc", 0.4605, 0.9122, 0.7476], ["O", 0.8396, 0.3538, 0.3645], ["O", 0.3121, 0.966, 0.7605], ["O", 0.9261, 0.8352, 0.5708], ["Sc", 0.8337, 0.7462, 0.3008], ["O", 0.0288, 0.1187, 0.5853], ["Sc", 0.3301, 0.435, 0.4438], ["O", 0.2642, 0.1305, 0.5288], ["Sc", 0.6351, 0.3887, 0.6342], ["O", 0.9305, 0.3371, 0.4633], ["O", 0.409, 0.5394, 0.2757], ["Sc", 0.7017, 0.1568, 0.6364], ["O", 0.0781, 0.6611, 0.8787], ["Sc", 0.8226, 0.9483, 0.576], ["Sc", 0.7784, 0.2375, 0.8038], ["O", 0.9969, 0.3788, 0.5756], ["O", 0.5441, 0.1472, 0.3389], ["O", 0.9039, 0.6834, 0.4382], ["Sc", 0.1672, 0.8122, 0.6933], ["O", 0.2631, 0.4373, 0.6099], ["O", 0.7473, 0.5632, 0.3334], ["O", 0.5821, 0.0917, 0.7989], ["O", 0.4024, 0.2304, 0.8831], ["Sc", 0.5353, 0.6994, 0.331], ["O", 0.4151, 0.7655, 0.7979], ["O", 0.8356, 0.8908, 0.7771], ["O", 0.411, 0.9542, 0.5517], ["O", 0.7718, 0.5696, 0.5979], ["Sc", 0.9047, 0.7632, 0.7666], ["O", 0.833, 0.4898, 0.5135], ["O", 0.3118, 0.5987, 0.472], ["Sc", 0.6394, 0.4677, 0.7655], ["O", 0.8071, 0.3822, 0.651], ["O", 0.4011, 0.7077, 0.5813], ["Sc", 0.0575, 0.1076, 0.4921], ["O", 0.1432, 0.7152, 0.3455], ["Sc", 0.9343, 0.5281, 0.8366], ["O", 0.1079, 0.9842, 0.4459], ["O", 0.5247, 0.5212, 0.816], ["Sc", 0.6291, 0.3224, 0.5051], ["O", 0.6684, 0.414, 0.4264], ["O", 0.9926, 0.4131, 0.7914], ["O", 0.3272, 0.9439, 0.8791], ["O", 0.0012, 0.8365, 0.6907], ["O", 0.3028, 0.2522, 0.4091], ["Sc", 0.3184, 0.7666, 0.5137], ["O", 0.1077, 0.4315, 0.6914], ["Sc", 0.1044, 0.4597, 0.5032], ["O", 0.3026, 0.9675, 0.2519], ["O", 0.0939, 0.6035, 0.4439], ["Sc", 0.4794, 0.9862, 0.3918], ["Sc", 0.3517, 0.3378, 0.8264], ["Sc", 0.3808, 0.0909, 0.5855], ["O", 0.2776, 0.2307, 0.6495], ["Sc", 0.7129, 0.888, 0.4413], ["O", 0.3338, 0.7861, 0.6792], ["Sc", 0.3176, 0.1002, 0.4497], ["Sc", 0.3751, 0.1307, 0.3032], ["Sc", 0.3567, 0.4316, 0.6809], ["O", 0.8543, 0.0047, 0.4957], ["O", 0.954, 0.7375, 0.2467], ["O", 0.6774, 0.7692, 0.2655], ["Sc", 0.0451, 0.2852, 0.6284], ["O", 0.6767, 0.2153, 0.5567], ["Sc", 0.3768, 0.165, 0.7017], ["Sc", 0.4282, 0.1033, 0.8272], ["O", 0.2829, 0.0123, 0.3672], ["Sc", 0.9561, 0.4805, 0.7153], ["O", 0.2437, 0.9928, 0.6488], ["O", 0.4487, 0.4699, 0.5112], ["Sc", 0.5212, 0.666, 0.5295], ["O", 0.8877, 0.1467, 0.7918], ["O", 0.7685, 0.3925, 0.7649], ["O", 0.5161, 0.3963, 0.6921], ["O", 0.9893, 0.129, 0.4014], ["O", 0.4729, 0.6379, 0.692], ["O", 0.2255, 0.1863, 0.3023], ["Sc", 0.8203, 0.02, 0.7218], ["Sc", 0.1121, 0.0727, 0.3679], ["Sc", 0.4548, 0.6288, 0.7741], ["O", 0.0623, 0.9044, 0.82], ["O", 0.7969, 0.3406, 0.875], ["Sc", 0.5974, 0.0357, 0.5159], ["Sc", 0.0854, 0.3145, 0.766], ["Sc", 0.0143, 0.0476, 0.8062], ["O", 0.3021, 0.8651, 0.4439], ["O", 0.6537, 0.7447, 0.596], ["O", 0.1738, 0.3163, 0.4997], ["Sc", 0.103, 0.8051, 0.4122], ["O", 0.0562, 0.6253, 0.6544], ["Sc", 0.8676, 0.2103, 0.4036], ["Sc", 0.3156, 0.3189, 0.5605], ["Sc", 0.0744, 0.0266, 0.6525], ["O", 0.298, 0.4319, 0.7611], ["Sc", 0.813, 0.7331, 0.645], ["O", 0.1467, 0.6307, 0.5549], ["O", 0.4455, 0.7967, 0.3615], ["O", 0.5468, 0.8394, 0.4892], ["O", 0.624, 0.9644, 0.6997], ["O", 0.8713, 0.1883, 0.6729], ["O", 0.5019, 0.3433, 0.2972], ["Sc", 0.8378, 0.682, 0.5196], ["O", 0.7531, 0.624, 0.7168], ["O", 0.6926, 0.7052, 0.4817], ["Sc", 0.8958, 0.4896, 0.4328], ["Sc", 0.2486, 0.6425, 0.3904], ["O", 0.7172, 0.7847, 0.3719], ["O", 0.8527, 0.9303, 0.6578], ["Sc", 0.9291, 0.5086, 0.5889], ["O", 0.0171, 0.8753, 0.3403], ["O", 0.6787, 0.0484, 0.4217], ["H", 0.6483, 0.7454, 0.2276], ["H", 0.3345, 0.9643, 0.2153], ["H", 0.537, 0.4157, 0.2705], ["H", 0.3886, 0.5479, 0.2378], ["H", 0.3656, 0.1974, 0.9192], ["H", 0.8062, 0.3181, 0.9128], ["H", 0.355, 0.903, 0.9072], ["H", 0.7525, 0.6235, 0.8572]]}, "structure_after_r2scan": {"lattice_angstrom": [[11.424, 0.0, 0.0], [-5.712, 9.894, 0.0], [0.0, 0.0, 24.131]], "sites_fractional": [["W", 0.1133, 0.5705, 0.0668], ["Se", 0.782, 0.2373, 0.9995], ["Se", 0.7813, 0.2373, 0.1366], ["W", 0.2799, 0.904, 0.066], ["Se", 0.9463, 0.5696, 0.9977], ["Se", 0.9478, 0.5719, 0.1367], ["W", 0.1131, 0.0689, 0.0672], ["Se", 0.7812, 0.7375, 0.9972], ["Se", 0.782, 0.7375, 0.1355], ["W", 0.2794, 0.4045, 0.0674], ["Se", 0.9476, 0.0709, 0.9979], ["Se", 0.9468, 0.0692, 0.1366], ["W", 0.447, 0.7384, 0.0664], ["Se", 0.1137, 0.4043, 0.9976], ["Se", 0.1142, 0.4053, 0.1369], ["W", 0.448, 0.2398, 0.0671], ["Se", 0.114, 0.904, 0.9966], ["Se", 0.1138, 0.9028, 0.1359], ["W", 0.6147, 0.5709, 0.0666], ["Se", 0.2781, 0.2373, 0.9992], ["Se", 0.2799, 0.2371, 0.1366], ["W", 0.7801, 0.9038, 0.0666], ["Se", 0.4467, 0.5703, 0.9976], ["Se", 0.4481, 0.572, 0.1353], ["W", 0.615, 0.0698, 0.067], ["Se", 0.2796, 0.737, 0.9969], ["Se", 0.2803, 0.7382, 0.1358], ["W", 0.7808, 0.405, 0.0678], ["Se", 0.4489, 0.0726, 0.9982], ["Se", 0.4488, 0.0719, 0.1344], ["W", 0.9483, 0.7374, 0.0665], ["Se", 0.6153, 0.4049, 0.9976], ["Se", 0.6141, 0.4055, 0.1368], ["W", 0.9492, 0.2379, 0.0677], ["Se", 0.6138, 0.904, 0.997], ["Se", 0.6137, 0.9032, 0.1362], ["O", 0.0737, 0.1476, 0.7268], ["Sc", 0.1319, 0.8375, 0.2871], ["Sc", 0.7022, 0.6234, 0.4091], ["Sc", 0.2428, 0.6306, 0.6327], ["O", 0.2488, 0.4858, 0.3751], ["Sc", 0.3418, 0.399, 0.3318], ["O", 0.4425, 0.2736, 0.7792], ["O", 0.0551, 0.6987, 0.768], ["O", 0.5055, 0.5574, 0.384], ["O", 0.6851, 0.0177, 0.5906], ["Sc", 0.6835, 0.3722, 0.3499], ["O", 0.8105, 0.6271, 0.829], ["O", 0.5146, 0.3308, 0.5715], ["Sc", 0.1806, 0.8344, 0.8312], ["O", 0.5391, 0.1904, 0.6577], ["Sc", 0.5547, 0.8335, 0.6411], ["O", 0.5231, 0.1601, 0.4662], ["O", 0.1656, 0.2617, 0.8335], ["Sc", 0.4752, 0.9371, 0.7477], ["O", 0.8525, 0.374, 0.3671], ["O", 0.3251, 0.9893, 0.7605], ["O", 0.9404, 0.8584, 0.5719], ["Sc", 0.8468, 0.7638, 0.3014], ["O", 0.0426, 0.1424, 0.5869], ["Sc", 0.3453, 0.4574, 0.445], ["O", 0.2766, 0.1526, 0.5301], ["Sc", 0.6498, 0.4121, 0.6349], ["O", 0.945, 0.3589, 0.4653], ["O", 0.4174, 0.5621, 0.2778], ["Sc", 0.7161, 0.1809, 0.6382], ["O", 0.0868, 0.6855, 0.8814], ["Sc", 0.8372, 0.9726, 0.5772], ["Sc", 0.7932, 0.2614, 0.8042], ["O", 0.0076, 0.3989, 0.5772], ["O", 0.5567, 0.1665, 0.3394], ["O", 0.9166, 0.7039, 0.4393], ["Sc", 0.1829, 0.8385, 0.695], ["O", 0.277, 0.4614, 0.6111], ["O", 0.7582, 0.5805, 0.3342], ["O", 0.5964, 0.1163, 0.7985], ["O", 0.4209, 0.2526, 0.8831], ["Sc", 0.5492, 0.7202, 0.3319], ["O", 0.4331, 0.7936, 0.8002], ["O", 0.8511, 0.9152, 0.7788], ["O", 0.4245, 0.9762, 0.5523], ["O", 0.7857, 0.5939, 0.599], ["Sc", 0.9193, 0.7876, 0.7683], ["O", 0.8453, 0.511, 0.5153], ["O", 0.3275, 0.6208, 0.4749], ["Sc", 0.6535, 0.4918, 0.7663], ["O", 0.8225, 0.4066, 0.652], ["O", 0.4152, 0.7312, 0.5834], ["Sc", 0.0715, 0.1286, 0.4932], ["O", 0.1593, 0.7374, 0.3467], ["Sc", 0.9461, 0.5505, 0.8383], ["O", 0.1214, 0.0048, 0.447], ["O", 0.5392, 0.5457, 0.8171], ["Sc", 0.6406, 0.3452, 0.5065], ["O", 0.6816, 0.4352, 0.4279], ["O", 0.0046, 0.4357, 0.7924], ["O", 0.3563, 0.9566, 0.8767], ["O", 0.0163, 0.862, 0.6927], ["O", 0.3162, 0.2744, 0.4101], ["Sc", 0.3314, 0.788, 0.5155], ["O", 0.1243, 0.4569, 0.6931], ["Sc", 0.1188, 0.4799, 0.5053], ["O", 0.3094, 0.9912, 0.2527], ["O", 0.1083, 0.6266, 0.4463], ["Sc", 0.4933, 0.0073, 0.3933], ["Sc", 0.3672, 0.3615, 0.8277], ["Sc", 0.3959, 0.1134, 0.5863], ["O", 0.2892, 0.2541, 0.6515], ["Sc", 0.7244, 0.9075, 0.4425], ["O", 0.349, 0.8112, 0.681], ["Sc", 0.331, 0.1246, 0.4508], ["Sc", 0.387, 0.1531, 0.3056], ["Sc", 0.3714, 0.456, 0.6823], ["O", 0.8675, 0.0244, 0.4966], ["O", 0.9661, 0.7532, 0.2468], ["O", 0.6909, 0.7858, 0.2658], ["Sc", 0.0589, 0.3089, 0.6303], ["O", 0.6862, 0.2378, 0.5588], ["Sc", 0.3911, 0.1895, 0.7022], ["Sc", 0.4421, 0.1254, 0.8267], ["O", 0.2962, 0.0355, 0.3696], ["Sc", 0.9695, 0.5041, 0.7162], ["O", 0.258, 0.0174, 0.6499], ["O", 0.4636, 0.491, 0.5124], ["Sc", 0.533, 0.6872, 0.5308], ["O", 0.9023, 0.1698, 0.7946], ["O", 0.7832, 0.4175, 0.766], ["O", 0.5305, 0.4204, 0.6927], ["O", 0.0054, 0.1525, 0.4038], ["O", 0.4853, 0.6622, 0.6941], ["O", 0.2368, 0.2073, 0.3044], ["Sc", 0.8357, 0.0445, 0.7234], ["Sc", 0.1231, 0.0916, 0.3688], ["Sc", 0.4662, 0.6516, 0.7761], ["O", 0.0778, 0.9306, 0.8226], ["O", 0.8095, 0.3635, 0.876], ["Sc", 0.6121, 0.0588, 0.517], ["Sc", 0.0997, 0.338, 0.7675], ["Sc", 0.0271, 0.0726, 0.809], ["O", 0.3176, 0.882, 0.4436], ["O", 0.6687, 0.7694, 0.5975], ["O", 0.1881, 0.3379, 0.501], ["Sc", 0.1162, 0.8256, 0.4131], ["O", 0.071, 0.6503, 0.6566], ["Sc", 0.8818, 0.2316, 0.4057], ["Sc", 0.3283, 0.3407, 0.562], ["Sc", 0.0891, 0.0521, 0.6544], ["O", 0.3123, 0.4546, 0.7626], ["Sc", 0.829, 0.7579, 0.6463], ["O", 0.1599, 0.6508, 0.5574], ["O", 0.4635, 0.8197, 0.3639], ["O", 0.5601, 0.8615, 0.4915], ["O", 0.6396, 0.9901, 0.7003], ["O", 0.887, 0.2159, 0.6768], ["O", 0.5123, 0.3651, 0.3008], ["Sc", 0.8501, 0.7042, 0.5209], ["O", 0.7688, 0.6478, 0.7178], ["O", 0.7045, 0.7266, 0.4827], ["Sc", 0.9096, 0.5105, 0.4349], ["Sc", 0.2651, 0.6685, 0.3931], ["O", 0.7322, 0.8052, 0.3726], ["O", 0.868, 0.9553, 0.6592], ["Sc", 0.9454, 0.5335, 0.5899], ["O", 0.0308, 0.8933, 0.3407], ["O", 0.6923, 0.0703, 0.4245], ["H", 0.6673, 0.7704, 0.2272], ["H", 0.3504, 0.9936, 0.2175], ["H", 0.5613, 0.4471, 0.2796], ["H", 0.4253, 0.5651, 0.238], ["H", 0.388, 0.2235, 0.92], ["H", 0.8089, 0.3315, 0.913], ["H", 0.4068, 0.9092, 0.8775], ["H", 0.7637, 0.6466, 0.8575]]}, "definitions": "The barrier for holes is the channel's valence edge less the insulator's, and that for electrons is the insulator's conduction edge less the channel's. By our own rule, the glass's valence edge passes over one filled level for every 20 anions, which in oxides usually puts it 0.2 to 0.7 eV under the highest, and with nitrogen can put it further. Its conduction edge passes over up to as many empty levels that are spread over fewer than ten atoms.", "run_times": ["r²SCAN and HSE06 on the channel in our DFT code, 2 runs (3 to 12 atoms): 24 to 45 s each on 16 vCPUs (AMD EPYC, Intel Xeon).", "melt, quench and vibrations of the glass with PET-MAD, 6 runs (105 atoms): 959 to 2,937 s each on 4 vCPUs (AMD EPYC, Intel Xeon).", "r²SCAN relaxation of the glass in our DFT code, 6 runs (105 atoms): 75 to 466 s each on 16 vCPUs (AMD EPYC, Intel Xeon).", "levels of the glass in our DFT code, once with HSE06 and twice with dielectric-dependent PBE0, 6 runs (105 atoms): 253 to 497 s each on 16 vCPUs (AMD EPYC).", "melt and quench of the film with PET-MAD, 16 runs (137 atoms): 1,564 to 3,142 s each on 4 vCPUs (AMD EPYC).", "relaxation of the sheet on the film with PET-MAD and D3, 16 runs (173 atoms): 366 to 597 s each on 4 vCPUs (AMD EPYC, Intel Xeon).", "r²SCAN+rVV10 relaxation of the stack in our DFT code, 16 runs (173 atoms): 78 to 291 s each on 16 vCPUs (AMD EPYC, Intel Xeon)."]}